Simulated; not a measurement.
{"formula": "RbNa8Ga3P6", "space_group": "Pnma", "property": "band gap", "method": {"name": "HSE06, without phonons or spin–orbit coupling, but for the values that name the coupling", "program": "dft", "known_error": "In our tests on 150 semiconductors to which it gave 1 to 4 eV, HSE06 missed the measured gap by 0.3 eV on average, and was up to about 1 eV too narrow in ionic ones."}, "notes": ["Coordinates of k are in the reciprocal axes of the conventional cell."], "structure": {"cell": {"a": 22.242, "b": 4.661, "c": 16.337}, "sites": [["Rb", "4c", 0.0005, 0.25, 0.1921], ["Na", "4c", 0.0404, 0.25, 0.4433], ["Na", "4c", 0.0521, 0.25, 0.9676], ["Na", "4c", 0.0568, 0.25, 0.6492], ["Na", "4c", 0.1807, 0.25, 0.079], ["Na", "4c", 0.1811, 0.25, 0.3075], ["Na", "4c", 0.1915, 0.25, 0.5424], ["Na", "4c", 0.3366, 0.25, 0.2006], ["Na", "4c", 0.3398, 0.25, 0.4192], ["Ga", "4c", 0.2163, 0.25, 0.8092], ["Ga", "4c", 0.3643, 0.25, 0.931], ["Ga", "4c", 0.3727, 0.25, 0.6905], ["P", "4c", 0.1158, 0.25, 0.8081], ["P", "4c", 0.2613, 0.25, 0.9357], ["P", "4c", 0.2681, 0.25, 0.6868], ["P", "4c", 0.4102, 0.25, 0.054], ["P", "4c", 0.4165, 0.25, 0.566], ["P", "4c", 0.4235, 0.25, 0.8154]], "relaxed_in": "r²SCAN", "starting_structure": "a measured one from the Crystallography Open Database"}, "values": {"band_gap_eV": 1.44, "gap_type": "indirect", "valence_top_at": "Γ", "conduction_bottom_at": "zone-boundary point k = (0, 0.5, 0.5)", "least_direct_gap_eV": 1.64, "least_direct_gap_at": "Γ", "band_gap_with_spin_orbit_eV": 1.44}, "ground_state": {"method": "r²SCAN", "program": "dft", "energy_above_hull_meV_per_atom": 0, "band_gap_eV": 1.11, "magnetic_order": "none"}, "notes_on_the_results": {"notes": ["Spin–orbit coupling doesn't change the gap in r²SCAN on this structure, and so is taken not to change HSE06's."]}, "run_times": {"this_property": ["HSE06 single point with band energies (72 atoms, 4 k-points, bands at 3 k-points): 2.2 min on 32 vCPUs (Intel Xeon).", "r²SCAN+SOC single point with band energies (72 atoms, 8 k-points, with a search for the band edges over many further k-points): 1.8 min on 16 vCPUs (Intel Xeon).", "Together these used 1.7 vCPU-hours.", "Of these, the runs added for a study of the band edges with spin–orbit coupling (methods run: r²SCAN+SOC) used 29 vCPU-minutes.", "A calculation may also rest on runs that weren't added for it."]}}